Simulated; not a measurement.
{"formula": "BaRuN3", "space_group": "Cmcm", "property": "Bader charges", "method": {"name": "r²SCAN, with Bader's analysis of the density", "program": "our DFT code", "known_error": "In our tests on over 100 crystals, our DFT code's and VASP's mean charges of an element differed by 0.01 e in the median, and by about 0.3 e at most, in perchlorates, where our DFT code's match a calculation with all the electrons."}, "notes": ["Sites are numbered by element in the order of the structure's list, and are given only where an element's atoms differ by 0.05 e or more.", "A Bader charge is not an oxidation state: in a salt it's usually smaller, and in an alloy it also counts how the atoms share the space.", "Our own script averages the atoms' charges, and gives any maximum of the density on a bond between two like atoms of a non-metal or metalloid to those atoms.", "Electrons between the atoms, as in an electride, count as an atom's unless the density has a maximum there."], "values": {"mean_charges_e": {"Ba": 1.49, "Ru": 0.99, "N": -0.83}, "charges_of_unlike_sites_e": {"N1": -1.21, "N2": -0.64}, "mean_basin_volumes_Å3": {"Ba": 24.6, "Ru": 16.4, "N": 13.0}}, "structure": {"cell": {"a": 4.157, "b": 13.226, "c": 5.821}, "sites": [["Ba", "4c", 0, 0.3702, 0.25], ["Ru", "4c", 0, 0.0871, 0.25], ["N", "4a", 0, 0, 0], ["N", "8g", 0.1493, 0.6881, 0.25]], "relaxed_in": "r²SCAN", "starting_structure": "a calculated one from the Alexandria database"}, "ground_state": {"method": "r²SCAN", "program": "our DFT code", "energy_above_hull_meV_per_atom": 61, "magnetic_order": "none"}, "run_times": {"this_property": ["Our DFT code, r²SCAN single point with Bader charges (10 atoms, 560 k-points): 17 s on 4 vCPUs (AMD EPYC)."]}}